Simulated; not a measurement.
{"series": "A film of a polar (Pca2₁) fluorite-type crystal (111), 6 cation planes thick, at the polar bulk's lattice, between Ti(0001) electrodes", "what_changes": "the film", "about": "These values are gathered from the members' own records, and the series may have further members that aren't given here. A pair of members is compared in the methods that have both. The methods disagree on it if two put it in opposite orders, each by more than any stated margin, and it's otherwise too close to tell if one is within that margin. Signs are counted likewise. A percentage is null where the mean size is within the margin. Agreement between methods doesn't show that they're right.", "quantities": [{"quantity": "the electron barrier at the top electrode, with the polarisation pointing towards it, with HSE06's band edges, in eV", "methods_and_checks": ["Each is a shorted, periodic stack at 0 K, relaxed in r²SCAN+rVV10 in VASP from one domain, with interfaces that the learned potential PET-MAD proposed. The other methods are single points on that structure. The electrodes are strained onto the film, by amounts and in cells that can differ between members. An alloy is one ordered arrangement. A stack with an electrode of pure Fe, Co or Ni has collinear spin, and any other has no spin, even if it's magnetic. A barrier is the distance from the Fermi level to the film's band edge, extrapolated to its outermost cations along the straight line of the electrostatic potential at its middle's atoms, whose slope is the field. In a polar (001) fluorite that line is fitted with a tail from each face, which falls to 31% a plane, so its field is the one that the middle would have without the faces' distortions. The values with HSE06's edges are r²SCAN+rVV10's, moved by HSE06's shift of the edge in the film's bulk, so for one bulk their changes are r²SCAN+rVV10's own. These ideal interfaces miss our marks against measured ones, which are rough, oxidised and full of defects. Our 52 barriers with HSE06's edges are a mean of 0.6 eV (28%) off, counting three that we couldn't calculate as wholly wrong, and their changes between electrodes 0.47 eV (94%), with 71% of signs right. In GaN the Fermi level always came out too near the valence band, by up to 1.2 eV. In our own tests, HSE06 in the whole stack differed from its edges alone by a mean of 0.15 eV, and by up to 0.7 (25%). An electrode twice as thick moved two stacks' barriers by up to 0.07 eV (3%), and Quantum ESPRESSO matched VASP's PBEsol barriers to a mean of 0.01 eV (under 1%). Faces of nearly the same energy can have very different barriers, and the search can miss a lower one. Between HfO₂, Hf₀.₅Zr₀.₅O₂ and ZrO₂ on one electrode, beyond the usual shift between those films, 30% of the barriers differed by over 0.25 eV (14% of their mean), and the worst by 2.5 eV, which can reverse the change on switching. So such a difference may come from the face that was found, and not from the film or electrode."], "members": [{"member": "Hf₀.₅Zr₀.₅O₂", "note": "Its cell has 45 Å², with an electrode strained by up to 8%. It has doubts on a distorted electrode.", "HSE06's edges on r²SCAN+rVV10's line-up": 1.56}, {"member": "ZrO₂", "note": "Its cell has 46 Å², with an electrode strained by up to 7%. It has doubts on a distorted electrode. ", "HSE06's edges on r²SCAN+rVV10's line-up": 1.42}]}, {"quantity": "the electron barrier at the top electrode, with the polarisation pointing towards it, in eV", "methods_and_checks": ["Each is a shorted, periodic stack at 0 K, relaxed in r²SCAN+rVV10 in VASP from one domain, with interfaces that the learned potential PET-MAD proposed. The other methods are single points on that structure. The electrodes are strained onto the film, by amounts and in cells that can differ between members. An alloy is one ordered arrangement. A stack with an electrode of pure Fe, Co or Ni has collinear spin, and any other has no spin, even if it's magnetic. A barrier is the distance from the Fermi level to the film's band edge, extrapolated to its outermost cations along the straight line of the electrostatic potential at its middle's atoms, whose slope is the field. In a polar (001) fluorite that line is fitted with a tail from each face, which falls to 31% a plane, so its field is the one that the middle would have without the faces' distortions. These ideal interfaces miss our marks against measured ones, which are rough, oxidised and full of defects. Our 52 barriers with HSE06's edges are a mean of 0.6 eV (28%) off, counting three that we couldn't calculate as wholly wrong, and their changes between electrodes 0.47 eV (94%), with 71% of signs right. In GaN the Fermi level always came out too near the valence band, by up to 1.2 eV. In our own tests, HSE06 in the whole stack differed from its edges alone by a mean of 0.15 eV, and by up to 0.7 (25%). An electrode twice as thick moved two stacks' barriers by up to 0.07 eV (3%), and Quantum ESPRESSO matched VASP's PBEsol barriers to a mean of 0.01 eV (under 1%). Faces of nearly the same energy can have very different barriers, and the search can miss a lower one. Between HfO₂, Hf₀.₅Zr₀.₅O₂ and ZrO₂ on one electrode, beyond the usual shift between those films, 30% of the barriers differed by over 0.25 eV (14% of their mean), and the worst by 2.5 eV, which can reverse the change on switching. So such a difference may come from the face that was found, and not from the film or electrode."], "members": [{"member": "Hf₀.₅Zr₀.₅O₂", "note": "Its cell has 45 Å², with an electrode strained by up to 8%. It has doubts on a distorted electrode.", "r²SCAN+rVV10": 1.14, "PBEsol": 0.95, "LDA": 0.91, "RPBE": 1.01, "TASK": 1.41}, {"member": "ZrO₂", "note": "Its cell has 46 Å², with an electrode strained by up to 7%. It has doubts on a distorted electrode. ", "r²SCAN+rVV10": 1.01, "PBEsol": 0.83, "LDA": 0.79, "RPBE": 0.88, "TASK": 1.25}], "agreement": {"margin": 0.05, "all methods": {"on_each_member's_sign": {"agree": 2, "disagree": 0}, "on_each_pair's_order": {"agree": 1, "disagree": 0}}, "PBEsol against r²SCAN+rVV10": {"on_each_member's_sign": {"agree": 2, "disagree": 0}, "on_each_pair's_order": {"agree": 1, "disagree": 0}, "mean_difference": -0.185, "mean_absolute_difference_as_percent_of_the_mean_size": 17.2, "mean_absolute_difference_in_changes_between_members_as_percent_of_their_mean_size": 7.7}, "LDA against r²SCAN+rVV10": {"on_each_member's_sign": {"agree": 2, "disagree": 0}, "on_each_pair's_order": {"agree": 1, "disagree": 0}, "mean_difference": -0.225, "mean_absolute_difference_as_percent_of_the_mean_size": 20.9, "mean_absolute_difference_in_changes_between_members_as_percent_of_their_mean_size": 7.7}, "RPBE against r²SCAN+rVV10": {"on_each_member's_sign": {"agree": 2, "disagree": 0}, "on_each_pair's_order": {"agree": 1, "disagree": 0}, "mean_difference": -0.13, "mean_absolute_difference_as_percent_of_the_mean_size": 12.1, "mean_absolute_difference_in_changes_between_members_as_percent_of_their_mean_size": 0.0}, "TASK against r²SCAN+rVV10": {"on_each_member's_sign": {"agree": 2, "disagree": 0}, "on_each_pair's_order": {"agree": 1, "disagree": 0}, "mean_difference": 0.255, "mean_absolute_difference_as_percent_of_the_mean_size": 23.7, "mean_absolute_difference_in_changes_between_members_as_percent_of_their_mean_size": 23.1}}}, {"quantity": "the electron barrier at the top electrode, with the polarisation pointing away from it, with HSE06's band edges, in eV", "methods_and_checks": ["Each is a shorted, periodic stack at 0 K, relaxed in r²SCAN+rVV10 in VASP from one domain, with interfaces that the learned potential PET-MAD proposed. The other methods are single points on that structure. The electrodes are strained onto the film, by amounts and in cells that can differ between members. An alloy is one ordered arrangement. A stack with an electrode of pure Fe, Co or Ni has collinear spin, and any other has no spin, even if it's magnetic. A barrier is the distance from the Fermi level to the film's band edge, extrapolated to its outermost cations along the straight line of the electrostatic potential at its middle's atoms, whose slope is the field. In a polar (001) fluorite that line is fitted with a tail from each face, which falls to 31% a plane, so its field is the one that the middle would have without the faces' distortions. The values with HSE06's edges are r²SCAN+rVV10's, moved by HSE06's shift of the edge in the film's bulk, so for one bulk their changes are r²SCAN+rVV10's own. These ideal interfaces miss our marks against measured ones, which are rough, oxidised and full of defects. Our 52 barriers with HSE06's edges are a mean of 0.6 eV (28%) off, counting three that we couldn't calculate as wholly wrong, and their changes between electrodes 0.47 eV (94%), with 71% of signs right. In GaN the Fermi level always came out too near the valence band, by up to 1.2 eV. In our own tests, HSE06 in the whole stack differed from its edges alone by a mean of 0.15 eV, and by up to 0.7 (25%). An electrode twice as thick moved two stacks' barriers by up to 0.07 eV (3%), and Quantum ESPRESSO matched VASP's PBEsol barriers to a mean of 0.01 eV (under 1%). Faces of nearly the same energy can have very different barriers, and the search can miss a lower one. Between HfO₂, Hf₀.₅Zr₀.₅O₂ and ZrO₂ on one electrode, beyond the usual shift between those films, 30% of the barriers differed by over 0.25 eV (14% of their mean), and the worst by 2.5 eV, which can reverse the change on switching. So such a difference may come from the face that was found, and not from the film or electrode."], "members": [{"member": "Hf₀.₅Zr₀.₅O₂", "note": "Its cell has 45 Å², with an electrode strained by up to 8%. It has doubts on a distorted electrode.", "HSE06's edges on r²SCAN+rVV10's line-up": 1.43}, {"member": "ZrO₂", "note": "Its cell has 46 Å², with an electrode strained by up to 7%. It has doubts on a distorted electrode. ", "HSE06's edges on r²SCAN+rVV10's line-up": 1.32}]}, {"quantity": "the electron barrier at the top electrode, with the polarisation pointing away from it, in eV", "methods_and_checks": ["Each is a shorted, periodic stack at 0 K, relaxed in r²SCAN+rVV10 in VASP from one domain, with interfaces that the learned potential PET-MAD proposed. The other methods are single points on that structure. The electrodes are strained onto the film, by amounts and in cells that can differ between members. An alloy is one ordered arrangement. A stack with an electrode of pure Fe, Co or Ni has collinear spin, and any other has no spin, even if it's magnetic. A barrier is the distance from the Fermi level to the film's band edge, extrapolated to its outermost cations along the straight line of the electrostatic potential at its middle's atoms, whose slope is the field. In a polar (001) fluorite that line is fitted with a tail from each face, which falls to 31% a plane, so its field is the one that the middle would have without the faces' distortions. These ideal interfaces miss our marks against measured ones, which are rough, oxidised and full of defects. Our 52 barriers with HSE06's edges are a mean of 0.6 eV (28%) off, counting three that we couldn't calculate as wholly wrong, and their changes between electrodes 0.47 eV (94%), with 71% of signs right. In GaN the Fermi level always came out too near the valence band, by up to 1.2 eV. In our own tests, HSE06 in the whole stack differed from its edges alone by a mean of 0.15 eV, and by up to 0.7 (25%). An electrode twice as thick moved two stacks' barriers by up to 0.07 eV (3%), and Quantum ESPRESSO matched VASP's PBEsol barriers to a mean of 0.01 eV (under 1%). Faces of nearly the same energy can have very different barriers, and the search can miss a lower one. Between HfO₂, Hf₀.₅Zr₀.₅O₂ and ZrO₂ on one electrode, beyond the usual shift between those films, 30% of the barriers differed by over 0.25 eV (14% of their mean), and the worst by 2.5 eV, which can reverse the change on switching. So such a difference may come from the face that was found, and not from the film or electrode."], "members": [{"member": "Hf₀.₅Zr₀.₅O₂", "note": "Its cell has 45 Å², with an electrode strained by up to 8%. It has doubts on a distorted electrode.", "r²SCAN+rVV10": 1.0, "PBEsol": 0.85, "LDA": 0.81, "RPBE": 0.9, "TASK": 1.23}, {"member": "ZrO₂", "note": "Its cell has 46 Å², with an electrode strained by up to 7%. It has doubts on a distorted electrode. ", "r²SCAN+rVV10": 0.91, "PBEsol": 0.75, "LDA": 0.72, "RPBE": 0.8, "TASK": 1.14}], "agreement": {"margin": 0.05, "all methods": {"on_each_member's_sign": {"agree": 2, "disagree": 0}, "on_each_pair's_order": {"agree": 1, "disagree": 0}}, "PBEsol against r²SCAN+rVV10": {"on_each_member's_sign": {"agree": 2, "disagree": 0}, "on_each_pair's_order": {"agree": 1, "disagree": 0}, "mean_difference": -0.155, "mean_absolute_difference_as_percent_of_the_mean_size": 16.2, "mean_absolute_difference_in_changes_between_members_as_percent_of_their_mean_size": 11.1}, "LDA against r²SCAN+rVV10": {"on_each_member's_sign": {"agree": 2, "disagree": 0}, "on_each_pair's_order": {"agree": 1, "disagree": 0}, "mean_difference": -0.19, "mean_absolute_difference_as_percent_of_the_mean_size": 19.9, "mean_absolute_difference_in_changes_between_members_as_percent_of_their_mean_size": 0.0}, "RPBE against r²SCAN+rVV10": {"on_each_member's_sign": {"agree": 2, "disagree": 0}, "on_each_pair's_order": {"agree": 1, "disagree": 0}, "mean_difference": -0.105, "mean_absolute_difference_as_percent_of_the_mean_size": 11.0, "mean_absolute_difference_in_changes_between_members_as_percent_of_their_mean_size": 11.1}, "TASK against r²SCAN+rVV10": {"on_each_member's_sign": {"agree": 2, "disagree": 0}, "on_each_pair's_order": {"agree": 1, "disagree": 0}, "mean_difference": 0.23, "mean_absolute_difference_as_percent_of_the_mean_size": 24.1, "mean_absolute_difference_in_changes_between_members_as_percent_of_their_mean_size": 0.0}}}, {"quantity": "the upward polarisation in the film's middle, as a share of the bulk's at the same strain, after relaxing from the upward state", "methods_and_checks": ["Each is a shorted, periodic stack at 0 K, relaxed in r²SCAN+rVV10 in VASP from one domain, with interfaces that the learned potential PET-MAD proposed. The other methods are single points on that structure. The electrodes are strained onto the film, by amounts and in cells that can differ between members. An alloy is one ordered arrangement. A stack with an electrode of pure Fe, Co or Ni has collinear spin, and any other has no spin, even if it's magnetic. The barriers' changes on switching also miss our mark. Eight are a mean of 0.7 eV (130%) from measured ones, which is worse than guessing no change. SrRuO₃'s screening length on BaTiO₃ is 2.1 and 3.4 times two measured ones. An electrode twice as thick moved two stacks' changes by 0.05 eV (14 and 10%). Faces of nearly the same energy can have very different barriers, and the search can miss a lower one. Between HfO₂, Hf₀.₅Zr₀.₅O₂ and ZrO₂ on one electrode, beyond the usual shift between those films, 30% of the barriers differed by over 0.25 eV (14% of their mean), and the worst by 2.5 eV, which can reverse the change on switching. So such a difference may come from the face that was found, and not from the film or electrode."], "members": [{"member": "Hf₀.₅Zr₀.₅O₂", "note": "Its cell has 45 Å², with an electrode strained by up to 8%. It has doubts on a distorted electrode.", "r²SCAN+rVV10": 1.06}, {"member": "ZrO₂", "note": "Its cell has 46 Å², with an electrode strained by up to 7%. It has doubts on a distorted electrode. ", "r²SCAN+rVV10": 1.08}]}, {"quantity": "the top electrode's electron barrier with the polarisation pointing away from it, less that with it pointing towards it, in eV", "methods_and_checks": ["Each is a shorted, periodic stack at 0 K, relaxed in r²SCAN+rVV10 in VASP from one domain, with interfaces that the learned potential PET-MAD proposed. The other methods are single points on that structure. The electrodes are strained onto the film, by amounts and in cells that can differ between members. An alloy is one ordered arrangement. A stack with an electrode of pure Fe, Co or Ni has collinear spin, and any other has no spin, even if it's magnetic. A barrier is the distance from the Fermi level to the film's band edge, extrapolated to its outermost cations along the straight line of the electrostatic potential at its middle's atoms, whose slope is the field. In a polar (001) fluorite that line is fitted with a tail from each face, which falls to 31% a plane, so its field is the one that the middle would have without the faces' distortions. A cubic electrode on a perovskite starts from one registry in both polarities, and otherwise each polarity has its own lowest interfaces. A change in their bonding can outweigh the imperfect screening, and reverse the sign. The barriers' changes on switching also miss our mark. Eight are a mean of 0.7 eV (130%) from measured ones, which is worse than guessing no change. SrRuO₃'s screening length on BaTiO₃ is 2.1 and 3.4 times two measured ones. An electrode twice as thick moved two stacks' changes by 0.05 eV (14 and 10%). Faces of nearly the same energy can have very different barriers, and the search can miss a lower one. Between HfO₂, Hf₀.₅Zr₀.₅O₂ and ZrO₂ on one electrode, beyond the usual shift between those films, 30% of the barriers differed by over 0.25 eV (14% of their mean), and the worst by 2.5 eV, which can reverse the change on switching. So such a difference may come from the face that was found, and not from the film or electrode."], "members": [{"member": "Hf₀.₅Zr₀.₅O₂", "note": "Its cell has 45 Å², with an electrode strained by up to 8%. It has doubts on a distorted electrode.", "r²SCAN+rVV10": -0.14, "PBEsol": -0.1, "LDA": -0.1, "RPBE": -0.11, "TASK": -0.17}, {"member": "ZrO₂", "note": "Its cell has 46 Å², with an electrode strained by up to 7%. It has doubts on a distorted electrode. ", "r²SCAN+rVV10": -0.1, "PBEsol": -0.08, "LDA": -0.08, "RPBE": -0.08, "TASK": -0.1}], "agreement": {"margin": 0.05, "all methods": {"on_each_member's_sign": {"agree": 2, "disagree": 0}, "on_each_pair's_order": {"agree": 0, "disagree": 0, "too_close_to_tell": 1}}, "PBEsol against r²SCAN+rVV10": {"on_each_member's_sign": {"agree": 2, "disagree": 0}, "on_each_pair's_order": {"agree": 0, "disagree": 0, "too_close_to_tell": 1}, "mean_difference": 0.03, "mean_absolute_difference_as_percent_of_the_mean_size": 25.0, "mean_absolute_difference_in_changes_between_members_as_percent_of_their_mean_size": null}, "LDA against r²SCAN+rVV10": {"on_each_member's_sign": {"agree": 2, "disagree": 0}, "on_each_pair's_order": {"agree": 0, "disagree": 0, "too_close_to_tell": 1}, "mean_difference": 0.03, "mean_absolute_difference_as_percent_of_the_mean_size": 25.0, "mean_absolute_difference_in_changes_between_members_as_percent_of_their_mean_size": null}, "RPBE against r²SCAN+rVV10": {"on_each_member's_sign": {"agree": 2, "disagree": 0}, "on_each_pair's_order": {"agree": 0, "disagree": 0, "too_close_to_tell": 1}, "mean_difference": 0.025, "mean_absolute_difference_as_percent_of_the_mean_size": 20.8, "mean_absolute_difference_in_changes_between_members_as_percent_of_their_mean_size": null}, "TASK against r²SCAN+rVV10": {"on_each_member's_sign": {"agree": 2, "disagree": 0}, "on_each_pair's_order": {"agree": 0, "disagree": 0, "too_close_to_tell": 1}, "mean_difference": -0.015, "mean_absolute_difference_as_percent_of_the_mean_size": 12.5, "mean_absolute_difference_in_changes_between_members_as_percent_of_their_mean_size": null}}}, {"quantity": "the top electrode's effective screening length, in Å", "methods_and_checks": ["Each is a shorted, periodic stack at 0 K, relaxed in r²SCAN+rVV10 in VASP from one domain, with interfaces that the learned potential PET-MAD proposed. The other methods are single points on that structure. The electrodes are strained onto the film, by amounts and in cells that can differ between members. An alloy is one ordered arrangement. A stack with an electrode of pure Fe, Co or Ni has collinear spin, and any other has no spin, even if it's magnetic. A barrier is the distance from the Fermi level to the film's band edge, extrapolated to its outermost cations along the straight line of the electrostatic potential at its middle's atoms, whose slope is the field. In a polar (001) fluorite that line is fitted with a tail from each face, which falls to 31% a plane, so its field is the one that the middle would have without the faces' distortions. The effective screening length is ε₀ times the barrier's change on switching, over the displacement field's. A cubic electrode on a perovskite starts from one registry in both polarities, and otherwise each polarity has its own lowest interfaces. A change in their bonding can outweigh the imperfect screening, and reverse the sign. The barriers' changes on switching also miss our mark. Eight are a mean of 0.7 eV (130%) from measured ones, which is worse than guessing no change. SrRuO₃'s screening length on BaTiO₃ is 2.1 and 3.4 times two measured ones. An electrode twice as thick moved two stacks' changes by 0.05 eV (14 and 10%). Faces of nearly the same energy can have very different barriers, and the search can miss a lower one. Between HfO₂, Hf₀.₅Zr₀.₅O₂ and ZrO₂ on one electrode, beyond the usual shift between those films, 30% of the barriers differed by over 0.25 eV (14% of their mean), and the worst by 2.5 eV, which can reverse the change on switching. So such a difference may come from the face that was found, and not from the film or electrode."], "members": [{"member": "Hf₀.₅Zr₀.₅O₂", "note": "Its cell has 45 Å², with an electrode strained by up to 8%. It has doubts on a distorted electrode.", "r²SCAN+rVV10": -0.018}, {"member": "ZrO₂", "note": "Its cell has 46 Å², with an electrode strained by up to 7%. It has doubts on a distorted electrode. ", "r²SCAN+rVV10": -0.013}]}, {"quantity": "the field along the polarisation, in MV/cm", "methods_and_checks": ["Each is a shorted, periodic stack at 0 K, relaxed in r²SCAN+rVV10 in VASP from one domain, with interfaces that the learned potential PET-MAD proposed. The other methods are single points on that structure. The electrodes are strained onto the film, by amounts and in cells that can differ between members. An alloy is one ordered arrangement. A stack with an electrode of pure Fe, Co or Ni has collinear spin, and any other has no spin, even if it's magnetic. A barrier is the distance from the Fermi level to the film's band edge, extrapolated to its outermost cations along the straight line of the electrostatic potential at its middle's atoms, whose slope is the field. In a polar (001) fluorite that line is fitted with a tail from each face, which falls to 31% a plane, so its field is the one that the middle would have without the faces' distortions. A cubic electrode on a perovskite starts from one registry in both polarities, and otherwise each polarity has its own lowest interfaces. A change in their bonding can outweigh the imperfect screening, and reverse the sign. The barriers' changes on switching also miss our mark. Eight are a mean of 0.7 eV (130%) from measured ones, which is worse than guessing no change. SrRuO₃'s screening length on BaTiO₃ is 2.1 and 3.4 times two measured ones. An electrode twice as thick moved two stacks' changes by 0.05 eV (14 and 10%). Faces of nearly the same energy can have very different barriers, and the search can miss a lower one. Between HfO₂, Hf₀.₅Zr₀.₅O₂ and ZrO₂ on one electrode, beyond the usual shift between those films, 30% of the barriers differed by over 0.25 eV (14% of their mean), and the worst by 2.5 eV, which can reverse the change on switching. So such a difference may come from the face that was found, and not from the film or electrode."], "members": [{"member": "Hf₀.₅Zr₀.₅O₂", "note": "Its cell has 45 Å², with an electrode strained by up to 8%. It has doubts on a distorted electrode.", "r²SCAN+rVV10": 0.93, "PBEsol": 0.7, "LDA": 0.67, "RPBE": 0.73, "TASK": 1.16}, {"member": "ZrO₂", "note": "Its cell has 46 Å², with an electrode strained by up to 7%. It has doubts on a distorted electrode. ", "r²SCAN+rVV10": 0.68, "PBEsol": 0.54, "LDA": 0.52, "RPBE": 0.56, "TASK": 0.71}], "agreement": {"margin": 0.3, "all methods": {"on_each_member's_sign": {"agree": 2, "disagree": 0}, "on_each_pair's_order": {"agree": 0, "disagree": 0, "too_close_to_tell": 1}}, "PBEsol against r²SCAN+rVV10": {"on_each_member's_sign": {"agree": 2, "disagree": 0}, "on_each_pair's_order": {"agree": 0, "disagree": 0, "too_close_to_tell": 1}, "mean_difference": -0.185, "mean_absolute_difference_as_percent_of_the_mean_size": 23.0, "mean_absolute_difference_in_changes_between_members_as_percent_of_their_mean_size": null}, "LDA against r²SCAN+rVV10": {"on_each_member's_sign": {"agree": 2, "disagree": 0}, "on_each_pair's_order": {"agree": 0, "disagree": 0, "too_close_to_tell": 1}, "mean_difference": -0.21, "mean_absolute_difference_as_percent_of_the_mean_size": 26.1, "mean_absolute_difference_in_changes_between_members_as_percent_of_their_mean_size": null}, "RPBE against r²SCAN+rVV10": {"on_each_member's_sign": {"agree": 2, "disagree": 0}, "on_each_pair's_order": {"agree": 0, "disagree": 0, "too_close_to_tell": 1}, "mean_difference": -0.16, "mean_absolute_difference_as_percent_of_the_mean_size": 19.9, "mean_absolute_difference_in_changes_between_members_as_percent_of_their_mean_size": null}, "TASK against r²SCAN+rVV10": {"on_each_member's_sign": {"agree": 2, "disagree": 0}, "on_each_pair's_order": {"agree": 0, "disagree": 0, "too_close_to_tell": 1}, "mean_difference": 0.13, "mean_absolute_difference_as_percent_of_the_mean_size": 16.1, "mean_absolute_difference_in_changes_between_members_as_percent_of_their_mean_size": null}}}]}